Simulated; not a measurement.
{"formula": "NiZn5", "space_group": "Amm2", "property": "optical response and colour of a metal", "method": {"name": "r²SCAN", "program": "dft", "known_error": "In our tests on 21 metals, its reflectance near 633 nm missed the measured one by 4 percentage points in the median, but by 19 to 28 in copper, TiN and AuAl₂, and in an earlier test by 38 in VN."}, "notes": ["The spectrum is that of independent particles, without local fields or spin–orbit coupling. The free electrons' damping isn't calculated, but taken as 0.1 eV. The transitions between bands are smeared by 0.1 eV, and their lifetimes, which would smooth peaks and dips, are left out.", "A reflectance is a flat surface's at normal incidence, and the colour is that of its mirror reflection in daylight. They and ε are means over polarisations. The film is free-standing and has that mean ε, and the sunlight is AM1.5G. The sphere is far smaller than the wavelength, and a value for a range is a mean over photon energy. The dip is the lowest clear local minimum from 390 to 750 nm, and its place is only rough.", "The lowest plasmon is taken as the first energy at which ε₁ rises through zero with an ε₂ under 2, or under 5 if that zero is sharp. The strongest peak of energy loss can lie far higher. Over 8 eV ε₁ often grazes zero, so the plasmon can be many eV wide, and another zero could have counted. Its energy hasn't been tested against measurement."], "caution": "The crystal's structure or ground state is in some doubt; see the notes after the results.", "values": {"unscreened_plasma_energy_of_free_electrons_eV": 7.23, "least_unscreened_plasma_energy_over_polarisations_eV": 6.62, "polarisation_of_plasmon_and_onset": "along a", "lowest_plasmon_eV": 13.11, "interband_onset_eV": null, "reflectance_percent": {"450 nm": 64, "550 nm": 60, "633 nm": 56, "650 nm": 55}, "permittivity_at_633_nm": {"ε1": 1.4, "ε2": 24}, "dip_in_reflectance": {"wavelength_nm": 680, "reflectance_percent": 55}, "interband_ε2": {"0.5 eV": 68, "0.75 eV": 40, "1 eV": 24, "1.25 eV": 14, "1.5 eV": 13, "2 eV": 24, "3 eV": 20, "5 eV": 5.2}, "colour_CIELAB": {"L*": 82, "a*": -1, "b*": -4, "C*": 4}, "sunlight_absorbed_by_an_opaque_piece_percent": 30, "daylight_through_a_10_nm_film_percent": 16, "width_of_hyperbolic_range_eV": 0.0, "absorption_of_a_small_sphere_in_water_um2_per_um3": {"400 to 700 nm": 11, "700 to 1350 nm": 5.1}, "mean_interband_ε2_from_800_to_2500_nm": 28}, "structure": {"cell": {"a": 4.193, "b": 2.687, "c": 14.035}, "sites": [["Ni", "2a", 0, 0, 0], ["Zn", "2a", 0, 0, 0.3429], ["Zn", "2a", 0, 0, 0.6564], ["Zn", "2b", 0.5, 0, 0.1063], ["Zn", "2b", 0.5, 0, 0.4494], ["Zn", "2b", 0.5, 0, 0.7759]], "relaxed_in": "r²SCAN", "starting_structure": "a calculated one from the Alexandria database"}, "ground_state": {"method": "r²SCAN", "program": "dft", "energy_above_hull_meV_per_atom": 74, "magnetic_order": "none"}, "notes_on_the_results": {"notes": ["The free electrons' plasma energy is 7.23 eV (7.7 along a, 6.6 along b and 7.4 along c). The plasmon is given for light polarised along a, where the crystal conducts best. With the transitions between bands, the lowest plasmon lies at 13.11 eV, where that polarisation's ε₁ rises through zero and ε₂, with the free electrons' part, is 1.0.", "Up to 8 eV, the mean ε₂ of the transitions between bands has a local peak of 27 at 2.4 eV. For light polarised along a, the ε₂ of the transitions between bands is already over 1 at 0.3 eV, the lowest energy that is looked at, so no onset is given. A clear window, in which it stays under 1 just above the plasmon, is looked for only where the plasmon lies under 5 eV.", "At 633 nm, by axis, ε is −7.0 + 22i along a, 7.5 + 24i along b and 3.6 + 24i along c. Depending on the polarisation, it reflects 62% along a, 53% along b and 54% along c, a contrast of 9 points.", "Between 0.5 and 5 eV, a small sphere of it in water absorbs with its most prominent peak at 1.67 eV, where its cross-section for each volume is 9.6 μm² per μm³ and ε is −7.1 + 14i for the polarisation that absorbs most. By 5 eV that cross-section has risen further, to 63. The sphere's plasmon needs ε₁ near −3.5 and a small ε₂.", "From 1.56 eV to 2.43 eV, ε₁ is negative for one polarisation and positive for another. But to count as hyperbolic it has to be larger in size than ε₂ in both, and no such range is 0.05 eV wide. Within that stretch it comes nearest at 1.72 eV, where ε is −6.8 + 21i along a, 6.1 + 19i along b and −4.8 + 15i along c.", "The remaining notes are on the crystal's structure and ground state.", "Another structure of this formula, one from Alexandria in space group P-62m, lies 16 meV per atom below the crystal."]}, "run_times": {"this_property": ["r²SCAN single point with independent-particle optics (6 atoms, 972 k-points, 71 bands, k·p interpolation between the k-points): 2.1 min on 4 vCPUs (Intel Xeon)."]}}